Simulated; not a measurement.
{"formula": "MgIrZn", "space_group": "Imma", "property": "electric field gradients and quadrupole couplings", "method": {"name": "r²SCAN", "program": "dft", "known_error": "These runs use the DFT code's usual PAW data, as the ground state did."}, "notes": ["The gradients are for atoms at rest. Vzz is the tensor's principal value of largest size. A coupling is the size of eQVzz/h, for the isotope's tabulated quadrupole moment Q (Stone, IAEA, INDC(NDS)-0833, 2021).", "Spin–orbit coupling is left out, which can move the gradients at and beside Ir. In our tests it moved some heavy elements' by next to nothing, and Bi's in Bi₂Se₃ by over half.", "The gradients are those of the magnetic state, whose order, uneven filling of the orbitals or slight distortion can give a site a gradient or an asymmetry that the structure's symmetry forbids. Where it makes a site's atoms differ, the largest is given. An NQR line leaves out the hyperfine field of that order, which would split it."], "caution": "Some of these results are doubtful; see the notes after them.", "values": {"sites": {"Mg": {"Vzz_1e21_V_per_m2": 0.9, "asymmetry": 0.68, "isotope": "25Mg", "quadrupole_coupling_size_MHz": 4.33, "highest_NQR_line_MHz": 1.21}, "Ir": {"Vzz_1e21_V_per_m2": -39.2, "asymmetry": 0.3, "Vzz_axis": "towards a neighbouring Ir", "isotope": "191Ir", "quadrupole_coupling_size_MHz": 773, "highest_NQR_line_MHz": 392}, "Zn": {"Vzz_1e21_V_per_m2": -11.3, "asymmetry": 0.92, "isotope": "67Zn", "quadrupole_coupling_size_MHz": 33.2, "highest_NQR_line_MHz": 8.91}}}, "structure": {"cell": {"a": 4.922, "b": 5.488, "c": 6.956}, "sites": [["Mg", "4e", 0, 0.25, 0.6381], ["Ir", "4a", 0, 0, 0], ["Zn", "4c", 0.25, 0.25, 0.25]], "relaxed_in": "r²SCAN", "starting_structure": "a calculated one from the Open Quantum Materials Database"}, "ground_state": {"method": "r²SCAN", "program": "dft", "energy_above_hull_meV_per_atom": 0, "magnetic_order": "antiferromagnetic", "kind_of_order_is_decided_in_this_method": false}, "notes_on_the_results": {"notes": ["By Löwdin's projections in the DFT code, Ir's d orbitals hold 8.54 electrons, and dxy + dx²−y² − (dxz + dyz)/2 − dz² is +0.23, with z along the axis of Vzz. These counts move charge from anions to cations, so they compare only between sites with like neighbours, and to about 0.03 electron. A positive imbalance makes Vzz more positive, but uneven p orbitals, which aren't counted, often outweigh it.", "The gradient at Ir is less sure than the known error says.", "At Mg and Zn, a coarser mesh of k-points may change the gradient by up to a quarter, or by 0.04 × 10²¹ V/m² where it is small.", "Where the asymmetry is near 1, Vzz's sign and axis say little.", "The remaining notes are on the crystal's structure and ground state.", "The magnetic order is undecided, since the lowest states are too close to rank with confidence. DFT often gives a metal weak moments that the real one lacks, so this one's may not be real.", "Spin–orbit coupling takes the ground state's density of states at the Fermi level from 0.44 to 0.55 per eV per atom.", "Spin–orbit coupling takes the ground state's largest spin moment from 0.19 to 0.06 μB."]}, "run_times": {"this_property": ["r²SCAN single point with electric field gradients (12 atoms, 1,183 k-points, spin-polarised): 51 s on 16 vCPUs (Intel Xeon).", "r²SCAN single point with electric field gradients on a coarser k-mesh as a check (12 atoms, 500 k-points, spin-polarised): 29 s on 16 vCPUs (Intel Xeon).", "r²SCAN single point (12 atoms, 500 k-points, spin-polarised): 44 s on 16 vCPUs (AMD EPYC).", "Together these used 33 vCPU-minutes."]}}